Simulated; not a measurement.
{"formula": "La3Ga5ZrO14", "space_group": "P321", "property": "Seebeck coefficient against doping and temperature", "of": {"carriers": "holes"}, "method": {"name": "Boltzmann equation at a constant relaxation time, on r²SCAN's bands with spin–orbit coupling", "program": "The DFT code and BoltzTraP2 26.3.1", "known_error": "In our only tests with gaps over 1 eV in r²SCAN, on three oxides and TiCoSb, whose gaps reach 2.2 eV, it fell short of all 14 measured coefficients, typically by a third."}, "notes": ["BoltzTraP2 interpolated the bands from 85 k-points that symmetry leaves distinct, and misses further points near the edges by about 3 meV.", "Each mass is that of one parabolic band with as many holes and the same conductivity or Seebeck coefficient.", "The values without an axis are for grains of all orientations side by side.", "While one sign of carrier conducts, the coefficient depends on how the relaxation time changes with energy, and not on its length. The second set of values has scattering in proportion to the density of states, which in doped crystals missed measurements by more, nearly always falling short, and sometimes had the wrong sign.", "Doping only moves the Fermi level in the static crystal's bands, which is crude at 10²¹ per cm³. Phonon drag and polarons are left out, and whether the crystal can be so doped or so heated isn't calculated.", "The remaining notes are on the crystal's structure and ground state.", "The gap in r²SCAN is typically 20 to 30% too narrow, by our tests."], "caution": "Some of these results are doubtful; see the notes after them.", "values": {"net_doping_per_cm3": [1e+18, 1e+19, 1e+20, 1e+21], "seebeck_coefficient_microvolt_per_K": {"300 K": [737, 539, 343, 155], "600 K": [798, 600, 402, 203], "900 K": [832, 634, 436, 237]}, "seebeck_coefficient_with_scattering_by_density_of_states_microvolt_per_K": {"300 K": [628, 431, 240, 92], "600 K": [743, 544, 347, 158], "900 K": [793, 595, 397, 201]}, "seebeck_coefficient_by_axis_microvolt_per_K": {"a": {"300 K": [727, 529, 334, 159], "600 K": [806, 608, 410, 214], "900 K": [839, 641, 442, 244]}, "c": {"300 K": [749, 550, 352, 151], "600 K": [790, 592, 393, 192], "900 K": [824, 626, 427, 228]}}, "conductivity_over_relaxation_time_1e18_per_ohm_m_s": {"300 K": [0.0065, 0.065, 0.64, 5.7], "600 K": [0.0039, 0.039, 0.39, 3.5], "900 K": [0.0026, 0.026, 0.26, 2.4]}, "conductivity_over_relaxation_time_by_axis_1e18_per_ohm_m_s": {"a": {"300 K": [0.005, 0.05, 0.49, 4.1], "600 K": [0.0031, 0.031, 0.3, 2.8], "900 K": [0.0021, 0.021, 0.21, 2.0]}, "c": {"300 K": [0.0094, 0.094, 0.94, 8.8], "600 K": [0.0056, 0.056, 0.56, 5.0], "900 K": [0.0037, 0.037, 0.36, 3.3]}}, "fermi_level_below_the_valence_band_top_eV": {"300 K": [-0.15, -0.09, -0.03, 0.04], "600 K": [-0.37, -0.26, -0.14, -0.01], "900 K": [-0.62, -0.44, -0.26, -0.08]}, "conductivity_mass_in_electron_masses": {"300 K": [4.3, 4.4, 4.4, 5.0], "600 K": [7.2, 7.2, 7.3, 8.0], "900 K": [11, 11, 11, 12]}, "seebeck_mass_in_electron_masses": {"300 K": [6.6, 6.6, 6.7, 6.4], "600 K": [5.3, 5.3, 5.3, 4.9], "900 K": [4.6, 4.6, 4.6, 4.4]}, "highest_power_factor_over_relaxation_time_1e10_W_per_m_K2_s": {"300 K": 14, "600 K": 15, "900 K": 14}, "doping_at_that_power_factor_per_cm3": {"300 K": 7e+20, "600 K": 1e+21, "900 K": 1e+21}, "seebeck_coefficient_at_that_power_factor_microvolt_per_K": {"300 K": 180, "600 K": 203, "900 K": 237}, "gap_of_these_bands_eV": 4.51}, "structure": {"cell": {"a": 8.301, "c": 5.168}, "sites": [["La", "3e", 0.4267, 0, 0], ["Ga", "2d", "1/3", "2/3", 0.469], ["Ga", "3f", 0.7529, 0, 0.5], ["Zr", "1a", 0, 0, 0], ["O", "2d", "1/3", "2/3", 0.818], ["O", "6g", 0.083, 0.2295, 0.7551], ["O", "6g", 0.1467, 0.6875, 0.3032]], "relaxed_in": "r²SCAN", "starting_structure": "a calculated one from the Materials Project"}, "ground_state": {"method": "r²SCAN", "program": "dft", "energy_above_hull_meV_per_atom": 4, "magnetic_order": "none"}, "notes_on_the_results": {"notes": ["The bands have a gap of 4.51 eV, against a gap of 4.52 eV without spin–orbit coupling. r²SCAN puts empty f bands too low and filled ones too high, so these results would be unreliable if the narrow f bands of La lay near a band edge, which this calculation doesn't tell.", "Within 0.3 eV of their top, the valence bands have maxima at A (one valley), at A (one valley, 0.03 eV lower), at a point near k = (0.25, 0.02, 0) (one valley, in one spin–orbit branch, 0.05 eV lower), at M (one valley, in one spin–orbit branch, 0.05 eV lower) and further off at other points. Here k is in the reciprocal axes of the conventional cell. Valleys with a barrier of under 15 meV between them count as one. Where the coupling parts the spins, a valley that is named for a point may lie beside it.", "The highest power factor is sought among the dopings of 10¹⁷ to 10²¹ per cm³ that give the coefficient the carriers' own sign, and leave the Fermi level within 0.5 eV of the gap. At 600 and 900 K it is still rising at one of those limits."]}, "run_times": {"this_property": ["r²SCAN+SOC single point with band energies, 3 runs (23 atoms, 36 k-points): from 38 s (bands at 19 k-points) to 2.3 min (bands at 76 k-points) on 16 vCPUs (Intel Xeon), summing to 3.7 min.", "BoltzTraP2, band interpolation and Boltzmann transport (23 atoms, 56 bands, 85 irreducible k-points): 13 s on 4 vCPUs (Intel Xeon).", "BoltzTraP2, band interpolation and search for valleys (23 atoms, 56 bands, 85 irreducible k-points): 2 s on 4 vCPUs (Intel Xeon).", "Together these used 60 vCPU-minutes."]}}